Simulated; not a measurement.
{"formula": "MoN", "space_group": "P6_3mc", "property": "the thermal expansion, the Grüneisen parameter, and the volume and bulk modulus when warm", "method": {"name": "quasi-harmonic phonons, starting from the crystal as relaxed in r²SCAN", "program": "The DFT code; the learned potential PET-OMAD; the learned potential PET-MAD; the learned potential PET-OMat", "settings": {"functional": "r2SCAN", "axes": false}, "run_in": "r²SCAN", "as_run": ["Thermal expansion, quasi-harmonic to first order, in the DFT code with r²SCAN. There is no quasi-harmonic expansion, since the crystal is unstable at the volume that it has at rest, with an imaginary mode of 60i cm⁻¹ at M, which has 97% of its kinetic energy on Mo."], "in_general": "Phonons at a few wavevectors are calculated with the crystal pulled and pushed, after relaxing it in the chosen functional. Grüneisen's relation gives the expansion, at the volume of 0 K. Further anharmonicity and magnetic disorder are left out. For 50 simple crystals at 300 K, PBEsol and r²SCAN were typically 5–10% off measurement, and one time in ten a quarter off (Adachi, 2009; Corruccini and Gniewek, 1961; others). The DFT code gives the forces and stresses. Our own scripts take the compliance and the phonons by finite differences, and sum over the modes. Learned potentials, on structures that they relaxed, usually guide the choice of wavevectors and swelling."}, "values": {"mean_linear_thermal_expansion_at_300_K_by_r²SCAN_in_10⁻⁶/K": null, "mean_linear_thermal_expansion_from_300_to_1000_K_by_r²SCAN_in_10⁻⁶/K": null, "mean_Grüneisen_parameter_at_300_K_by_r²SCAN": null, "thermal_pressure_coefficient_at_300_K_by_r²SCAN_in_MPa/K": null, "Reuss_bulk_modulus_at_300_K_by_r²SCAN_in_GPa": null, "heat_capacity_at_constant_pressure_at_300_K_by_r²SCAN_in_J/(K·mol_of_atoms)": null, "volume_at_300_K_with_vibrations_by_r²SCAN_in_Å³_per_atom": null, "mean_linear_thermal_expansion_at_300_K_in_the_full_quasi-harmonic_approximation_by_r²SCAN_in_10⁻⁶/K": null, "share_of_the_positive_part_of_the_expansion_at_300_K_that_modes_with_a_negative_Grüneisen_parameter_cancel_by_r²SCAN_in_%": null}, "structure": {"cell": {"a": 5.737, "c": 5.638}, "sites": [["Mo", "2a", 0, 0, 0], ["Mo", "6c", 0.4858, 0.5142, 0.0066], ["N", "2b", "1/3", "2/3", 0.7313], ["N", "6c", 0.1665, 0.8335, 0.263]], "relaxed_in": "r²SCAN", "starting_structure": "a measured one from the Crystallography Open Database"}, "notes_on_the_results": {"notes": ["Thermal expansion, quasi-harmonic to first order, in the DFT code with r²SCAN. There is no quasi-harmonic expansion, since the crystal is unstable at the volume that it has at rest, with an imaginary mode of 60i cm⁻¹ at M, which has 97% of its kinetic energy on Mo."]}, "run_times": {"this_calculation": ["The learned potential PET-OMAD, relaxation, and quasi-harmonic phonons in supercells (16-atom unit cell): 57 s on 4 vCPUs (Intel Xeon).", "The learned potential PET-MAD, relaxation, and quasi-harmonic phonons in supercells (16-atom unit cell): 69 s on 4 vCPUs (Intel Xeon).", "The learned potential PET-OMat, relaxation, and quasi-harmonic phonons in supercells (16-atom unit cell): 56 s on 4 vCPUs (Intel Xeon).", "The learned potential PET-MAD, search for soft phonons and shears in small supercells, with nothing relaxed (16-atom unit cell, 4 irreducible q-points): 35 s on 4 vCPUs (Intel Xeon).", "The learned potential PET-OMat, search for soft phonons and shears in small supercells, with nothing relaxed (16-atom unit cell, 4 irreducible q-points): 22 s on 4 vCPUs (Intel Xeon).", "r²SCAN single point, 62 runs: from 13 s (16 atoms, 9×9×9 k-mesh) to 96 s (32 atoms, 405 k-points) on 16 vCPUs, summing to 40 min.", "r²SCAN single point, 19 runs: from 16 s (16 atoms, 7×7×7 k-mesh) to 73 s (32 atoms, 280 k-points) on 4 vCPUs, summing to 10 min.", "Together these used 12 vCPU-hours."]}}